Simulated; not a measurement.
{"formula": "La5ZnSi2", "space_group": "I4/mcm", "property": "magnetic moments under pressure", "method": {"name": "r²SCAN, from cells of slightly less and more volume with the shape and atoms relaxed, at 0 K", "program": "dft", "known_error": "In our tests of r²SCAN on three strongly magnetic metals, the net moment's fall with pressure was within 12% of the measured one in two of them, but three times too small in YFe₂, and in 29 crystals whose d ln m/d ln V was 1 or more, another meta-GGA found no magnetic order in half, and typically differed by a factor of two in the rest."}, "caution": "Some of these results are doubtful; see the notes after them.", "structure": {"cell": {"a": 7.987, "c": 14.512}, "sites": [["La", "4c", 0, 0, 0], ["La", "16l", 0.1802, 0.6802, 0.1446], ["Zn", "4a", 0, 0, 0.25], ["Si", "8h", 0.3889, 0.8889, 0]], "relaxed_in": "r²SCAN", "starting_structure": "a calculated one from the Alexandria database"}, "values": {"log_moment_slope_with_log_volume": null, "hydrostatic_bulk_modulus_GPa": 40.1}, "ground_state": {"method": "r²SCAN", "program": "dft", "energy_above_hull_meV_per_atom": 25, "magnetic_order": "ferromagnetic", "kind_of_order_is_decided_in_this_method": false}, "notes_on_the_results": {"notes": ["With 2% less and more volume (steps of 0.02 in ln V), and the shape and atoms relaxed, in the same magnetic order, the pressure changes by +0.84 and −0.76 GPa, which is a bulk modulus of 40.1 GPa. Each 1% of volume changes a by 0.14% and c by 0.72%.", "The integral of the spin density's size, which is 0.12 μB per atom, changes by +2.25% when squeezed and by −3.85% when stretched. Those make no single slope, as where the spin state changes. The squeezed side alone gives a d ln m/d ln V of −1.13 and the stretched side −1.92, and neither counts as a result.", "The remaining notes are on the crystal's structure and ground state.", "The magnetic order is undecided, since the lowest states are too close to rank with confidence. DFT often gives a metal weak moments that the real one lacks, so this one's may not be real."]}, "run_times": {"this_property": ["r²SCAN relaxation in a fixed cell, 6 runs (16 atoms, 200 k-points, spin-polarised): from 51 s (2 steps) to 86 s (3 steps) on 16 vCPUs, summing to 6.8 min."]}}